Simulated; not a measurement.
{"formula": "RbSbCl2F2", "space_group": "P2/c", "property": "refractive index and optical absorption", "method": {"name": "r²SCAN+rVV10 by independent particles, moved to HSE06's gap, without excitons, local fields, phonons or spin–orbit coupling", "program": "dft", "known_error": "In our tests on 54 crystals with direct gaps over 1.2 eV, it missed the refractive index measured below the gap by 3% on average, while Abbe numbers were about a quarter too high, and absorption near the edge was often only half the measured."}, "notes": ["Local fields, which are strong in a molecule or a molecular ion, would lower the index most along its bonds, and can halve the birefringence. If p, d or f levels of Sb form a band edge, spin–orbit coupling mixes them, which can brighten a weak or forbidden transition, though not one that parity forbids, and can shrink the spread between polarisations.", "The onsets rest on HSE06's gap, which is too narrow in such halides, and leave out excitons, which lower a real edge and so take back part of that error. In our tests on five, that gap lay from 1.5 eV under the measured edge of absorption to 0.3 above it.", "Coordinates of k are in the reciprocal axes of the conventional cell.", "The remaining notes are on the crystal's structure and ground state.", "The gap of a halide in r²SCAN+rVV10 is typically 25 to 35% too narrow, by our tests."], "caution": "Some of these results are doubtful; see the notes after them.", "values": {"refractive_index_at_long_wavelengths": 1.79, "electronic_permittivity": 3.2, "refractive_index_at_589_nm": 1.83, "refractive_index_at_589_nm_by_polarisation": {"along b": 1.69, "at 48° from a": 1.79, "at 32° from c": 2.01}, "birefringence_at_long_wavelengths": 0.281, "birefringence_at_589_nm": 0.324, "abbe_number": 25, "onset_of_direct_absorption_at_1_per_μm_eV": 4.84, "onset_above_band_gap_eV": 0.28, "onset_of_direct_absorption_at_10_per_μm_eV": 5.07, "direct_absorption_at_589_nm_per_μm": 0, "efficiency_of_an_ideal_solar_cell_0.5_μm_thick_by_direct_absorption_percent": 0.0}, "structure": {"cell": {"a": 6.141, "b": 6.042, "c": 8.109, "beta": 106.12}, "sites": [["Rb", "2e", 0, 0.1279, 0.25], ["Sb", "2f", 0.5, 0.6255, 0.25], ["Cl", "4g", 0.2205, 0.3493, 0.9418], ["F", "4g", 0.3159, 0.1411, 0.6125]], "relaxed_in": "r²SCAN+rVV10", "starting_structure": "a calculated one, made by putting other elements into a structure from the Materials Project or the Crystallography Open Database and relaxing it with the learned potential PET-OMat"}, "ground_state": {"method": "r²SCAN+rVV10", "program": "dft", "energy_above_hull_meV_per_atom": 26, "magnetic_order": "none"}, "notes_on_the_results": {"notes": ["Every transition is moved up by 0.67 eV, which makes the least direct gap 4.59 eV, as in HSE06. The band gap in HSE06 is 4.56 eV, and without phonons nothing is absorbed between the two.", "The transition across r²SCAN+rVV10's least direct gap, at the zone-boundary point k = (0.5, 0, 0), is forbidden or nearly so: its Kane energy 2|p|²/m is under 0.01 eV. The first transition at that point whose mean Kane energy is 1 eV or more lies 0.24 eV higher.", "Some polarisation reaches 1 per μm at 4.81 eV, and at 5.25 eV all of them do, a spread of 0.44 eV. The first polarisation lies nearly perpendicular to the bc plane and the last along b, 90° apart.", "Up to 12 eV, the mean ε₂, smoothed by 0.1 eV, has peaks of 5.6 at 5.9 eV, 4.3 at 7.2 eV and 3.4 at 10.8 eV.", "Spin–orbit coupling, which is left out, narrows the least direct gap by 0.06 eV, and may move the onsets by as much.", "The remaining notes are on the crystal's structure and ground state.", "The crystal's relaxation moved far from the starting structure.", "The crystal's strongest bonds, judged by their lengths, formed layers before its relaxation, and now form a three-dimensional network."]}, "run_times": {"this_property": ["HSE06 single point with band energies (12 atoms, 3×3×3 k-mesh, bands at 8 k-points): 16 s on 16 vCPUs (Intel Xeon).", "r²SCAN+rVV10 single point with independent-particle optics (12 atoms, 60 k-points, 30-point k-mesh for the optics, 106 bands, k·p interpolation between the k-points): 49 s on 4 vCPUs (Intel Xeon).", "r²SCAN+rVV10 single point with independent-particle optics (12 atoms, 60 k-points, 1 k-point for the optics, 28 empty bands): 35 s on 4 vCPUs (Intel Xeon).", "Together these used 9.9 vCPU-minutes."]}}